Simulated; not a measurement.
{"formula": "Ni3CoF8", "space_group": "C222", "property": "lattice thermal conductivity", "of": {"temperature_K": 600}, "method": {"name": "the phonons' Boltzmann equation with three-phonon, four-phonon and isotope scattering but none by spins, and wave-like tunnelling between branches, on forces from r²SCAN+U", "program": "The DFT code, phono3py 4.13 and FourPhonon 1.3, with our own scripts for the force constants", "known_error": "In our tests near 300 K, some in PBEsol, crystals that were too anharmonic for this method or had imaginary modes came out at 0.3 to 4 times the measured value."}, "notes": ["The crystal is taken as perfectly ordered, and any mixing of its elements on one kind of site, as in a solid solution, would usually lower the conductivity, and greatly if their masses differ widely.", "An element's sites are numbered in the order in which the structure lists them.", "Wavevectors q are in the reciprocal axes of the conventional cell.", "The remaining notes are on the crystal's structure and ground state.", "In our tests on five chlorides and bromides, the gap in r²SCAN with a U was up to 1.5 eV too narrow. We have tested no fluoride, whose gap may be several eV too narrow.", "r²SCAN+U can choose the wrong magnetic order, or give one to a crystal that really has none."], "caution": "Some of these results are doubtful; see the notes after them.", "values": {"conductivity_W_per_m_K": null}, "structure": {"cell": {"a": 5.431, "b": 9.196, "c": 5.979}, "sites": [["Ni", "2a", 0, 0, 0], ["Ni", "4k", 0.25, 0.25, 0.7518], ["Co", "2d", 0, 0, 0.5], ["F", "4g", 0, 0.219, 0], ["F", "4h", 0, 0.2217, 0.5], ["F", "8l", 0.2442, 0.0311, 0.7538]], "relaxed_in": "r²SCAN+U (U = 2.4 eV on Ni and 2.3 eV on Co)", "starting_structure": "a calculated one from the Alexandria database"}, "ground_state": {"method": "r²SCAN+U", "program": "dft", "energy_above_hull_meV_per_atom": 100, "magnetic_order": "ferrimagnetic", "kind_of_order_is_decided_in_this_method": false}, "notes_on_the_results": {"notes": ["Those differ slightly, which adds to the error of any difference between the runs, and can by itself fail a check.", "The conductivity isn't settled, since in displacements as large as thermal motion's at 600 K the cubic forces are 30.2% of the harmonic ones, and we trust force constants of the lattice at rest only up to 30%. Its phonons' widths are on average 5.1% of their frequencies. The fitted force constants give no imaginary phonon.", "The solution itself came to 3.06 W/(m K), as a mean over directions. That and the figures below may be far off, and count as no values. In our tests, crystals that were too anharmonic mostly came out at 0.4 to 0.9 times their measured conductivities, but CuI at 4 times. The force constants were fitted to the forces in 118 randomly displaced supercells, with Born charges found by perturbation theory with PBEsol+U, on the crystal as relaxed in that, with a U of 3.32 eV on Co and 6.2 eV on Ni.", "By direction, the solution came to 2.99 W/(m K) along a, 3.37 along b and 2.83 along c.", "The forces are those of the ferrimagnetic state that was calculated, at 0 K. Its spins or orbitals then have less symmetry than the crystal, so the fit averages the force constants over their domains, and misses the harmonic forces by 1.8%. Heat that the spins carry is left out, and so is their scattering of phonons. That scattering would lower the lattice's part, above all where the spins are disordered. In our test at 300 K, MnF₂, MnO and MnTe, and NiO and Fe₂O₃ with a U, came out at 0.7 to 1.4 times their measured conductivities, but Cr₂O₃ at 3.4 times.", "The heat capacity is 3.18 MJ/(m³ K). In displacements as large as classical thermal motion's, the cubic forces are 30% of the harmonic ones. The strongest bonds set that figure, which says little of a loosely held atom. Over all the modes, most of which carry little heat, the phonons' widths are on average 5.1% of their frequencies. Four-phonon collisions make 15% of the scattering of those that carry the heat.", "Half of the heat is carried by phonons below 61 cm⁻¹, and nine tenths below 173, in a spectrum that reaches 513. Half is carried by free paths of over 12 nm, in modes that hold 1.4% of the heat capacity. Half is carried by phonons that are faster than 2.4 km/s, and half by those that live longer than 4.6 ps. These medians follow whichever modes still carry the heat, so more scattering can raise them.", "By frequency, in steps of 25 cm⁻¹ from zero, the shares of the heat are 11, 29, 25, 11, 7, 4, 3, 3 and 2%, with 5% above 225. By branch, counted from the lowest at each wavevector, the first 6 carry 30, 24, 22, 3, 3 and 3%, and the other 30 together 14%.", "These are the 8 modes with the largest shares of the heat on this mesh of 810 wavevectors, each with its number of equivalent wavevectors, its frequency, speed and lifetime, and their joint share: branch 3 at q = (0, 1/5, 0), ×2, 33 cm⁻¹, 4.5 km/s, 35 ps, 3.8%; branch 2 at q = (1/9, 0, 1/9), ×4, 23 cm⁻¹, 2.5 km/s, 37 ps, 1.9%; branch 3 at q = (0, 1/5, 1/9), ×4, 45 cm⁻¹, 4.6 km/s, 9.7 ps, 1.7%; branch 3 at q = (1/9, 1/5, 0), ×4, 45 cm⁻¹, 4.4 km/s, 10 ps, 1.7%; branch 1 at q = (1/9, 0, 1/9), ×4, 23 cm⁻¹, 2.5 km/s, 33 ps, 1.7%; branch 1 at q = (1/9, 1/5, 1/9), ×8, 28 cm⁻¹, 2.4 km/s, 18 ps, 1.6%; branch 2 at q = (0, 1/5, 0), ×2, 18 cm⁻¹, 2.4 km/s, 50 ps, 1.6%; branch 1 at q = (1/9, 0, 0), ×2, 17 cm⁻¹, 2.6 km/s, 46 ps, 1.5%. The modes nearest Γ also stand for the longer waves that the mesh misses, so their shares, and those of the lowest frequencies, depend on the mesh. The four-phonon rates are sampled at random, so the lifetime and share of a mode that is scattered mostly that way can be far off.", "It would be 16% higher without four-phonon scattering, the same with one isotope of each element, and the same by relaxation times, which treat every collision as resisting the flow. Tunnelling between modes gives 16% of it, or 0.50 W/(m K), which is left out of the shares of the heat above. Our own correction for the longest sound waves, which phono3py's mesh samples poorly, gives 9% of the conductivity. In grains of 100 nm, whose walls scatter every phonon, it is 2.56 W/(m K), or 84% as much. That includes 0.50 W/(m K) of tunnelling, which was calculated again with the walls' scattering added to the modes' widths. Of the heat in those grains, tunnelling aside, half is carried below 69 cm⁻¹ and nine tenths below 189, and the lowest three branches carry 71%. With tunnelling, the conductivity within such a grain is 2.56 W/(m K) along a, 2.73 along b and 2.40 along c. Tunnelling isn't calculated again for the mean values without four-phonon scattering and with one isotope of each element, but is held at 0.50 W/(m K).", "By the fitted force constants, the lowest optical mode at Γ is 83 cm⁻¹, with 87% of its kinetic energy on F (50% on F2 and 33% on F1) and 12% on Ni; and the lowest mode of the waves that double the cell, at q = (0, 0, 1/2), is 52 cm⁻¹, with 39% of its kinetic energy on F (21% on F3), 38% on Ni (20% on Ni1 and 18% on Ni2) and 23% on Co. A mode can be low because its atoms are heavy, so these shares needn't show which atom is held most loosely.", "At 600 K its phonons are strongly damped. Heat then also shifts their frequencies, which is left out, and can change the value by a third or more.", "A separate calculation of its harmonic spectrum, by frozen waves, found no imaginary mode at its own wavevectors.", "The remaining notes are on the crystal's structure and ground state.", "The magnetic order is undecided, since the lowest states are too close to rank with confidence."]}, "run_times": {"this_property": ["Drawing of randomly displaced supercells: 2 s on 4 vCPUs (AMD EPYC).", "r²SCAN+U single point, 96 runs (spin-polarised): from 19 s (36 atoms, 9 k-points) to 3.5 min (60 atoms, 2×2×2 k-mesh) on 16 vCPUs, summing to 2.0 h.", "r²SCAN+U single point, 15 runs (36 atoms, spin-polarised): from 47 s (6 k-points) to 3.1 min (2×2×2 k-mesh) on 4 vCPUs (AMD EPYC), summing to 26 min.", "r²SCAN+U single point (60 atoms, 2×2×2 k-mesh, spin-polarised): 1.8 min on 32 vCPUs (AMD EPYC).", "r²SCAN+U single point, 8 runs (spin-polarised): from 5.6 min (36 atoms, 12 k-points) to 21 min (60 atoms, 12 k-points) on 16 vCPUs, summing to 92 min.", "r²SCAN+U single point (36 atoms, 6 k-points, spin-polarised): 7.5 min on 4 vCPUs (AMD EPYC).", "r²SCAN+U single point (60 atoms, 2×2×2 k-mesh, spin-polarised): 28 min on 32 vCPUs (Intel Xeon).", "PBEsol+U single point, 5 runs (12 atoms, spin-polarised): from 11 s (32 k-points, light settings) to 56 s (240 k-points) on 4 vCPUs, summing to 2.0 min.", "PBEsol+U search for the lowest filling of the orbitals, 2 runs (12 atoms, 20 k-points, spin-polarised, light settings): 14 to 37 s each on 4 vCPUs.", "PBEsol+U relaxation (12 atoms, 60 k-points, spin-polarised, 5 steps): 30 s on 4 vCPUs (AMD EPYC).", "PBEsol+U single point with band energies, 2 runs (12 atoms, 240 k-points, spin-polarised): 15 s (bands at 29 k-points) and 19 s (bands at 148 k-points) on 16 vCPUs (AMD EPYC).", "PBEsol+U DFPT permittivity and Born charges with their ground state (12 atoms, 60 k-points, spin-polarised): 2.4 min on 16 vCPUs (AMD EPYC).", "phono3py and FourPhonon, phonon Boltzmann transport with three-phonon scattering and randomly sampled four-phonon processes, after a fit of force constants to given forces (12 atoms, 810 three-phonon q-points): 5.8 min on 16 vCPUs (AMD EPYC).", "Together these used 77 vCPU-hours."]}}